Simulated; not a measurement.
{"formula": "Li2GdTmF8", "space_group": "I-4", "property": "magnetic ground state among collinear orders", "method": {"name": "r²SCAN", "program": "our DFT code", "known_error": "On compounds whose moments are Gd's in our tests, it told rightly whether a magnet has a net moment or is an antiferromagnet in 74 of 88, and gave a net moment to 14 of the 68 antiferromagnets. Its competing phases and elements may have used any of our builds. Put on one zero, their energies agreed within 0.13 meV per atom in nine of ten, but about one magnetic run in fifty ended in another state."}, "notes": ["The moments are spins alone, and a site's is that within a sphere whose radius is about 0.4 of its atom's shortest bond.", "Tm is calculated as trivalent, with its 4f electrons held in the core, so their moment and levels are left out. Its PAW file is pslibrary's, regenerated with an added f projector that was set by agreement with VASP.", "Tm's empty 4f level may really lie below the conduction band, and narrow the gap.", "The gap in r²SCAN is usually too narrow, unless a real 4f level lies inside it."], "caution": "Some of these results are doubtful; see the notes after them.", "structure": {"cell": {"a": 5.156, "c": 10.719}, "sites": [["Li", "2a", 0, 0, 0], ["Li", "2c", 0, 0.5, 0.25], ["Gd", "2b", 0, 0, 0.5], ["Tm", "2d", 0, 0.5, 0.75], ["F", "8g", 0.1565, 0.2813, 0.9164], ["F", "8g", 0.1704, 0.7812, 0.3277]], "relaxed_in": "r²SCAN", "starting_structure": "a calculated one from the Alexandria database"}, "values": {"magnetic_order_without_the_4f_moments_of_Tm": "ferromagnetic", "kind_of_order_is_decided_in_this_method": false, "net_moment_without_the_4f_moments_of_Tm_μB_per_formula_unit": 7.0, "magnetisation_without_the_4f_moments_of_Tm_T": 0.57, "site_moments_without_the_4f_moments_of_Tm_μB": {"Gd": 6.87}}, "ground_state": {"method": "r²SCAN", "program": "our DFT code", "energy_above_hull_meV_per_atom": 3}, "notes_on_the_results": {"notes": ["The magnetic order is undecided, since the lowest states are too close to rank with confidence. One of them has opposed spins and no net moment, and the values are for another.", "This is the lowest state found from four collinear starts. With the full k-points, and relaxed only where that promised a gain, the best other state, in which the share of Gd–Gd pairs that are opposed is all at 5.16 Å and half at 6.48 Å, lies within 0.1 meV per Gd of it."]}}